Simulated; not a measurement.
{"material": "amorphous Hf₅₃Zr₄₇ oxynitride with 25% N", "family": "amorphous high-κ oxides", "design": {"base": "Hf", "second": "Zr", "second_percent": 47, "third": null, "third_percent": 0, "fourth": null, "fourth_percent": 0, "nitrogen": 25}, "nominal_atomic_percent": {"Hf": 19.08, "N": 16.0, "O": 48.0, "Zr": 16.92}, "method": "One cell of this glass, which learned potentials quenched from the melt and DFT then relaxed. One cell's values scatter about the glass's. Springs kept the hot anions from pairing. So fast a quench leaves more disorder than a real glass has, and the composition may really crystallise or unmix. VASP then calculated the cells in r²SCAN+rVV10 at one k-point, without spin. A cell counts as relaxed if no force is over 0.15 eV/Å. A learned potential proposes how the ions follow a strain or a field, and directions in which it slides are pinned. That can leave one cell's modulus a fifth too high. The moduli are Voigt's averages, an upper bound. Neighbours are counted within 1.32 times the cation's usual distance to its three nearest anions, and their means are over the cations. The mean bond length averages each kind of bond's median. The formation energy is from the elements' crystals and molecules, whose runs had their own cutoff and k-meshes, with no correction. The electrons' responses are plain r²SCAN's. The spectrum is of independent electrons on a finer mesh, with the empty bands raised by HSE06's shift. Tauc's line is fitted where α is 30,000 to 200,000 per cm, and no gap is given where it ends well below the cells' lowest transitions. The index is at 633 nm, from ε∞ in a finite field, with that spectrum's dispersion.", "check_against_measurements": {"summary": "Against measurements on dense films and bulk glasses of oxides and oxynitrides, this method's mean error, and its root-mean-square error in a change, were: density 1% low and 5% (45 cases); Young's modulus 18% low and 21% (29 cases); index 1% high and 3% (34 cases); dielectric constant κ 3% low and 37% (76 cases); Tauc gap 13% low and 23% (31 cases, and 1 with no value). Over amorphous materials of all sorts, they were 1% high and 2% for 50 bond lengths, and 1% high and 13% for 53 coordination numbers. No formation energy or thermal conductivity was compared.", "properties": {"density": {"bar": "met", "least_change_taken_as_resolved": "12%"}, "Young's modulus": {"bar": "missed, with an error in a change of 21% (23% among films), against a bar of 11% and 64% for predicting no change", "least_change_taken_as_resolved": "26%"}, "refractive index": {"bar": "missed, with an error in a change of 4.1% among films, against a bar of 3.5% and 19% for predicting no change", "least_change_taken_as_resolved": "7%"}, "dielectric constant κ": {"bar": "missed, with an error in a change of 37% (45% among films), against a bar of 15% and 90% for predicting no change", "least_change_taken_as_resolved": "57%"}, "Tauc gap": {"bar": "missed, with an error in a change of 23%, against a bar of 9% and 39% for predicting no change", "least_change_taken_as_resolved": "26%"}, "mean bond length": {"bar": "missed, with an error in a change of 2.7% among films, against a bar of 2% and 22% for predicting no change", "least_change_taken_as_resolved": "4%"}, "mean coordination number": {"bar": "missed, with an error in a change of 13% (15% among films), against a bar of 10% and 69% for predicting no change", "least_change_taken_as_resolved": "17%"}}}, "known_limit": "In the comparison with measurements, five of nine films with much La or Zr had a calculated κ of 1.6 to 1.8 times the measured one, though two of LaLuO₃ had a third too little. So a rise in κ that comes from adding either may not be real.", "atoms_in_the_cell": {"Hf": 19, "N": 16, "O": 48, "Zr": 17}, "density_g_per_cm3": 7.998, "youngs_modulus_gpa": 154.025, "mean_coordination": 6.444, "mean_bond_length_angstrom": 2.14, "formation_energy_ev_per_atom": -3.182, "static_dielectric_constant": 27.897, "refractive_index": 2.385, "tauc_gap_ev": 3.574, "bulk_modulus_gpa": 165.278, "shear_modulus_gpa": 57.272, "electronic_dielectric_constant": 5.397, "hse06_gap_between_levels_at_gamma_ev": 3.678, "failures": [], "structure_from_the_learned_potential": {"cubic_cell_side_angstrom": 10.718, "positions_angstrom": {"Hf": [[7.759, 2.398, 1.729], [7.928, 5.233, 9.863], [4.108, 9.596, 5.513], [10.444, 7.687, 3.854], [3.654, 5.944, 6.157], [2.953, 6.347, 2.93], [10.271, 2.524, 10.292], [5.384, 0.264, 0.989], [5.789, 4.95, 2.297], [3.361, 2.25, 6.84], [0.925, 4.09, 5.178], [9.05, 9.69, 6.408], [7.483, 10.301, 3.312], [8.827, 4.911, 3.667], [5.695, 2.956, 9.677], [5.205, 7.992, 0.726], [6.274, 7.513, 8.544], [9.225, 6.27, 6.487], [3.862, 10.075, 8.992]], "N": [[7.639, 5.379, 5.408], [8.962, 0.965, 2.58], [6.546, 9.304, 1.638], [10.42, 5.91, 4.891], [6.856, 6.982, 10.503], [9.846, 3.159, 4.524], [9.766, 6.351, 2.352], [1.492, 6.346, 10.164], [0.798, 1.408, 0.761], [2.476, 0.24, 6.522], [1.807, 2.282, 4.192], [1.791, 3.536, 6.932], [3.506, 0.958, 1.734], [9.63, 3.501, 1.525], [7.13, 6.47, 2.789], [7.814, 0.106, 5.274]], "O": [[9.119, 9.001, 2.738], [0.945, 9.089, 0.69], [10.452, 1.984, 8.366], [8.54, 7.944, 5.377], [7.743, 6.063, 8.035], [10.418, 0.733, 6.216], [2.784, 5.721, 7.954], [6.754, 4.135, 0.558], [5.853, 9.073, 4.575], [1.737, 5.046, 2.045], [1.562, 7.842, 3.136], [5.433, 5.055, 8.882], [9.131, 9.076, 10.672], [6.005, 9.575, 9.697], [9.97, 4.328, 7.015], [4.337, 3.687, 2.829], [7.19, 3.684, 3.124], [3.042, 10.299, 3.958], [6.734, 1.556, 0.124], [4.783, 6.094, 4.019], [6.198, 1.125, 2.701], [7.464, 3.533, 8.717], [2.382, 5.439, 4.685], [7.719, 8.779, 7.846], [9.473, 6.669, 10.541], [3.28, 7.912, 5.839], [4.361, 7.608, 9.416], [3.842, 9.558, 0.307], [0.724, 10.645, 2.885], [9.851, 4.475, 9.71], [1.396, 3.609, 10.051], [4.566, 4.097, 6.181], [10.092, 9.679, 8.312], [4.512, 1.092, 10.005], [3.959, 3.677, 10.485], [8.01, 0.749, 7.82], [1.951, 9.363, 8.873], [5.187, 2.268, 7.833], [2.552, 1.319, 8.791], [4.672, 1.33, 5.316], [4.377, 6.044, 1.138], [5.059, 10.08, 7.297], [10.66, 6.771, 7.931], [9.08, 0.895, 10.522], [3.873, 8.163, 2.341], [0.08, 9.164, 5.326], [5.576, 6.662, 6.679], [7.303, 2.769, 6.157]], "Zr": [[1.235, 0.146, 4.875], [6.423, 4.49, 6.974], [2.493, 9.639, 1.996], [6.523, 7.069, 4.662], [7.969, 10.223, 9.408], [8.289, 7.577, 1.347], [10.714, 2.179, 2.826], [0.85, 4.861, 8.392], [9.266, 2.446, 6.581], [6.416, 0.961, 6.459], [3.785, 1.946, 3.496], [0.927, 0.301, 7.973], [0.322, 7.991, 9.62], [3.524, 5.692, 9.874], [10.135, 10.417, 1.209], [2.684, 2.062, 0.034], [0.14, 5.344, 0.884]]}}, "structure_relaxed_by_dft": {"cubic_cell_side_angstrom": 10.72, "positions_angstrom": {"Hf": [[7.743, 2.38, 1.703], [7.931, 5.228, 9.877], [4.12, 9.631, 5.518], [10.443, 7.685, 3.861], [3.651, 5.961, 6.193], [2.963, 6.347, 2.943], [10.259, 2.523, 10.279], [5.368, 0.247, 0.968], [5.786, 4.936, 2.314], [3.346, 2.273, 6.841], [0.977, 4.106, 5.115], [9.073, 9.703, 6.418], [7.485, 10.294, 3.312], [8.818, 4.902, 3.676], [5.685, 2.96, 9.661], [5.223, 7.97, 0.766], [6.302, 7.521, 8.547], [9.215, 6.27, 6.499], [3.945, 9.895, 9.019]], "N": [[7.62, 5.391, 5.405], [8.967, 0.963, 2.581], [6.554, 9.303, 1.646], [10.395, 5.901, 4.885], [6.857, 6.967, 10.508], [9.859, 3.154, 4.504], [9.734, 6.341, 2.356], [1.503, 6.367, 10.192], [0.798, 1.339, 0.657], [2.488, 0.232, 6.505], [1.823, 2.291, 4.181], [1.776, 3.595, 6.879], [3.503, 0.95, 1.708], [9.635, 3.484, 1.503], [7.093, 6.493, 2.78], [7.834, 0.103, 5.279]], "O": [[9.123, 9.006, 2.736], [0.937, 9.056, 0.713], [10.442, 2.024, 8.348], [8.557, 7.949, 5.382], [7.729, 6.044, 8.05], [10.445, 0.733, 6.228], [2.791, 5.703, 7.99], [6.751, 4.127, 0.564], [5.865, 9.097, 4.577], [1.706, 5.034, 2.109], [1.562, 7.842, 3.141], [5.409, 5.036, 8.898], [9.145, 9.085, 10.665], [6.047, 9.55, 9.719], [9.944, 4.347, 7.017], [4.317, 3.687, 2.845], [7.188, 3.671, 3.112], [3.048, 10.313, 3.948], [6.674, 1.562, 0.104], [4.781, 6.081, 4.038], [6.207, 1.11, 2.677], [7.46, 3.531, 8.734], [2.371, 5.53, 4.718], [7.768, 8.756, 7.859], [9.485, 6.678, 10.547], [3.314, 7.94, 5.895], [4.374, 7.648, 9.406], [3.867, 9.508, 0.352], [0.733, 10.674, 2.864], [9.852, 4.485, 9.705], [1.379, 3.649, 10.083], [4.555, 4.108, 6.18], [10.108, 9.729, 8.338], [4.443, 0.986, 9.943], [3.959, 3.655, 10.505], [8.035, 0.737, 7.801], [1.97, 9.423, 8.924], [5.205, 2.3, 7.815], [2.502, 1.541, 8.685], [4.679, 1.299, 5.327], [4.363, 6.029, 1.152], [5.094, 10.055, 7.311], [10.658, 6.787, 7.937], [9.026, 0.934, 10.559], [3.886, 8.147, 2.383], [0.079, 9.18, 5.3], [5.58, 6.655, 6.706], [7.324, 2.777, 6.164]], "Zr": [[1.236, 0.16, 4.874], [6.414, 4.479, 6.98], [2.49, 9.61, 2.006], [6.503, 7.08, 4.672], [8.001, 10.232, 9.399], [8.3, 7.581, 1.345], [10.681, 2.167, 2.833], [0.829, 4.861, 8.385], [9.292, 2.455, 6.577], [6.432, 0.971, 6.446], [3.805, 1.923, 3.483], [0.977, 0.335, 7.992], [0.312, 8.011, 9.629], [3.518, 5.663, 9.902], [10.144, 10.422, 1.201], [2.673, 2.041, 10.706], [0.151, 5.35, 0.882]]}}, "run_times": ["melt and quench on the learned potential PET-MAD-S 1.6 (with VASP's single points, to correct its pressure), 6 runs (100 atoms): 5,744 to 8,876 s each on 4 vCPUs (AMD EPYC).", "r²SCAN+rVV10 relaxation in VASP, 6 runs (100 atoms): 529 to 1,305 s each on 16 vCPUs (AMD EPYC).", "r²SCAN response to a field in VASP, 4 runs (100 atoms): 1,483 to 2,143 s each on 16 vCPUs (AMD EPYC).", "r²SCAN+rVV10 force constants in VASP, 4 runs (100 atoms): 546 to 637 s each on 16 vCPUs (AMD EPYC, Intel Xeon).", "r²SCAN+rVV10 elastic constants in VASP, 6 runs (100 atoms): 880 to 1,499 s each on 16 vCPUs (AMD EPYC, Intel Xeon).", "HSE06 levels in VASP, 4 runs (100 atoms): 206 to 336 s each on 16 vCPUs (AMD EPYC).", "r²SCAN optical spectrum in VASP, 4 runs (100 atoms): 595 to 975 s each on 16 vCPUs (AMD EPYC)."]}